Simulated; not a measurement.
{"film": "Rh", "face": "Rh(111)", "precursor": "Rh(acac)(CO)2", "co_reactants": ["B2H6"], "abbreviations": {"Hacac": "acetylacetone (enol), C5H8O2", "acac": "acetylacetonate, C5H7O2"}, "about": "A calculated cycle of thermal atomic layer deposition (ALD), in growth on one face of the film itself, so it says nothing of nucleation on another material. Its values are calculated, and use a measurement only where they say so. The precursor and the process may never have been tried, and volatility wasn't calculated. * marks an adsorbed species, (g) a gas and (s) a solid. Formulas show which atoms are joined, and no multiple bonds.", "caveat": "In rev-vdW-DF2's tests of this slab with Cl, CO and an adatom, a finer k-mesh than the energies' moved an energy of adsorption by up to 0.01 eV (0.6%), a wider cell (where the site was the same) by 0.04 eV (2.1%), and more held layers by 0.06 eV (3.0%), where the percentages are of those energies' mean size. The clean slab has no moment in rev-vdW-DF2, but r²SCAN+rVV10 has a magnetic state that is 3 meV an atom lower, which isn't used.", "series": ["Thermal ALD on Rh(111) with B2H6, in which the metal's precursor changes", "Thermal ALD on Rh(111) from Rh(acac)(CO)2, in which the co-reactant changes", "Thermal ALD from Rh(acac)(CO)2 and B2H6, in which the film or its face changes"], "conditions": "Rh(acac)(CO)2 at 10 Pa for 2 s, then B2H6 at 100 Pa for 10 s, each followed by 5 s in vacuum. Single BH3 units are in equilibrium with larger molecules, which are taken to land as such units with no barrier.", "method": {"slab": "The slab was cut from the crystal at rev-vdW-DF2's lattice (a = 3.811 Å), and is 6.6 Å thick, with its lowest 50% of atoms held.", "dft": "Plane-wave PAW DFT in our DFT code. Each adsorbed fragment and each step was calculated alone on a slab about 11 to 14 Å wide. Learned potentials proposed poses and paths, and rev-vdW-DF2 gave the structures and the adsorbates' harmonic vibrations. r²SCAN+rVV10, optB88-vdW and RPBE are single points on those. optB88-vdW is close kin to rev-vdW-DF2, so their agreement shows little. RPBE has no dispersion, and can leave a molecule unbound on those structures, which acts as a false barrier to its landing, so its kinetics means little for bulky precursors.", "network": "The steps were listed by rule: the loss of each ligand, the scissions of small fragments, chosen transfers of H and of ligands, and the ways to volatile products. A step outside that list may be faster. A metal complex or silane that any of our cycles doses is taken only in the pose in which it lands, even where a step makes it on the face. Some have a form that is lower by 0.2 to about 2 eV, so such a step can be far too slow. A larger ligand breaks down only by the one or two routes that a rough search with the learned potential PET-MAD found easiest, and takes H in one order. That choice matters: for one Ru precursor, adding other cycles' carbon fragments cut the growth 7 to 600 times, and the precursor's own deposition thousands of times.", "rates": "Harmonic transition-state theory, on the adsorbates' own modes less a saddle's lowest, with those under 50 cm⁻¹ raised to that, and ideal gases with their full entropy. There's no tunnelling, and equivalent paths count once. Diffusion and a molecule's landing in its adsorbed state are assumed to have no barrier. An atom joins or leaves a solid, with no barrier, as a bare adatom. On a flat face a lone one usually lies well above the solid, so the last ligand may leave more easily at a real step or island. A metal atom can also do so with one of the face's O, as at a kink, and in a further run with one halogen. Either can give etching, which may or may not be real. Where DFT's layers of a compound film's own elements, or of Al or Zn, gather into islands, atoms also pass straight between those and the solids, which can speed etching as well as growth, though a step's values are a lone adatom's. Other atoms first have to leave theirs.", "simulation": "Our own mean-field rate equations, with 15 sites a nm² and nothing fitted to measurements, ran from the clean face for up to 100 cycles. Residues can go on building up for thousands, so even a growth that isn't marked as still changing may later fall, or stop. By-products never return, one with a metal, Si or B but no C or H leaves no faster than its vapour pressure in that functional allows (where it isn't also a reactant, and the calculated solids and 100 Pa of O2 can make it up; RPBE's is often many powers of ten above the others', and can give false etching), and the face keeps its structure. In a cycle, residues stay on top and block the face, and a solid that their chemical potentials favour is only noted. The precursor was also run by itself, on the steps that all its cycles on this face share, and once more with its metal's carbides, nitrides, oxides and phosphides free to grow and one atomic layer of the film within reach. Any carbon of its own can also become graphite, with no barrier, in a third such run, and in no other. In those three its own O, and its N except on a nitride, are crowded as its other fragments are. No other solid has a surface of its own, so the model can miss the growth of an oxide that ends a real window. The cycles ended sooner only where they repeated exactly, or were very slow to integrate. Any others are marked as still changing if their deposit varied by over 5% plus 0.005 atoms a nm² in the last 30, unless they swing. A swing's mean can depend on the time steps. Si or B that nothing takes up stays adsorbed, so its dose limits itself by assumption. Bare foreign adatoms that are under 1e-20 a site name no solid, unless the face also holds islands of them, or bare carbon chains.", "crowding": "A fragment's binding weakens as in DFT's layers of it, or of one with the same two or more atoms other than H, and steeply beyond the densest, which a small cell can make too sharp for a large ligand. Any other, and NH3, is raised by the layer's spreading pressure times its van der Waals footprint, and if it's volatile by at most its binding. Any attraction in DFT's layers is left out, unless single atoms gather into islands. A gas with a calculated vapour pressure counts as volatile above 1e-4 Pa, a sharp switch that can itself start or stop the growth. Only this cycle's own layers lend their curves, so another cycle on this face may crowd the same fragment differently. A molecule that may lie on top of the layer takes almost no room, so one that evaporates slowly can pile up past a layer. A metal complex's saddle is raised as its reactants are, and any other by the mean of its two sides. There are no hydrogen bonds between unlike species, so NH3 and H2O are hindered too much. In 5678 of our rev-vdW-DF2 calculations of a fragment or a saddle in a layer of another, made after this rule was chosen, the mean rise was 0.52 eV, and 0.80 eV by this rule, whose mean error was 0.50 eV (77% of the rises' mean size). 40% of those layers were of O, CO, Cl or F, and 75% on pure metals. A full layer can jam, since a step's products need their whole size in it, which can give a false lack of growth. Growth can be very sensitive to those sizes: making one residue 7% smaller cut one cycle's a hundredfold, and giving fragments that differ only in H their own sizes, in place of one, moved some onsets by over 200 K, in several functionals alike. The model also assumes that H crowds only H, that bare metal atoms crowd only each other, that a co-reactant's own O, N, halogen, Si, B, Al or Zn species crowd only each other (but for O beside a halide or oxide precursor), and that all the rest crowd each other. In DFT's layers those groups do crowd each other. The assumption stands in for a real layer's defects and for reactions on top of it, so the groups' amounts can add up to more than a real face holds. One further run has a single group. Where a layer was calculated in two cells, and its lone fragment binds more strongly in the wider one than in the narrower, that gain is left out, as is any smaller repulsion. B with one or two H or halogens and no layer of its own is assumed to be crowded as B is, since by its footprint a full layer of B could never leave."}, "checks_against_measurements": ["This model missed our pass mark against published processes (70% of each outcome right, and temperatures within 50 K, better than guessing their median and 75% in order). So did an earlier version, whose cases guided its changes. It ran at its own doses, on flat faces, and is fitted to no case, but wasn't built blind to any. Growth counted, self-limited or not, at any temperature that the paper tried, unless one foreign solid stayed favoured. The figures are rev-vdW-DF2's. Its new cases are too few for a pass. Of 6 processes that grew the metal, it grew it in 3, but all of those are just old cases with one more dose. In 6 that grew an oxide or a nitride, it grew no metal, but nothing else either. For 7 precursors, its temperatures of decomposition were a mean 219 K from the published ones (42% of the absolute temperature; +162 K with its sign), or 120 K (23%; +40 K) if their carbon can become graphite, against 85 K for guessing their median. Many of the published ones are only upper bounds, and one is disputed. On the old cases, which are no test of the changes, it grew the metal in 19 of the 24 that did (RPBE in 4, and rev-vdW-DF2 in 2 if every adsorbate crowds every other), and wrongly in 3 of the 11 that didn't. It was off by 78 K (16%; +58 K) in 18 lowest reported temperatures of growth, against 47 K for guessing, and by 267 K (50%; +255 K) in 8 of decomposition, or 126 K (24%; +37 K) with graphite, against 86 K. Temperatures outside 50 to 650 °C count as those ends, and without graphite 9 of the 15 precursors didn't decompose below 650 °C. Most of the processes that grew the metal burn the ligands of Ru, Rh or Ir, and none confirms the model's growth from a chloride, or of a silicide or an aluminide.", "Against the tabulated enthalpies of 26 whole reactions of 12 precursors (halides, carbonyls and RuO₄), for each molecule of precursor, the mean absolute error was 1.57 eV (47% of the mean size) in rev-vdW-DF2, 1.59 (47%) in r²SCAN+rVV10, 1.94 (57%) in optB88-vdW and 1.76 (52%) in RPBE. Every one was too far uphill in every method, so the methods' spread doesn't show this error. VASP repeated three of them in all but RPBE, and was a further 0.05 to 0.36 eV uphill (2% to 13% of the error). In rev-vdW-DF2, 93 differences between them of over 0.3 eV (5.1 on average) were 15% off, and 95% had the right sign. So rev-vdW-DF2 missed our pass mark (0.5 eV and 15%). For 3 that burn two precursors' ligands, the mean absolute error was 5.53 eV (8.9% of the mean size) in rev-vdW-DF2, 4.46 (7.1%) in r²SCAN+rVV10, 5.67 (9.1%) in optB88-vdW and 4.88 (7.8%) in RPBE. So rev-vdW-DF2 missed our pass mark (the same).", "Against 15 barriers of small molecules on Ru, Rh, Ir and NiAl, derived from measurements (three are those of functionals that match molecular beams, one of them RPBE), the mean absolute error was 0.41 eV (46% of the mean size) in rev-vdW-DF2, 0.50 (55%) in r²SCAN+rVV10, 0.35 (39%) in optB88-vdW and 0.16 (18%) in RPBE. On average rev-vdW-DF2 put the 7 from the gas 0.56 eV (77%) too low, the 5 splittings on the surface 0.29 eV (31%) too low and the 3 recombinations 0.28 eV (22%) too high. In rev-vdW-DF2, 29 differences between them of over 0.2 eV (0.87 on average) were 58% off, and 86% had the right sign. So rev-vdW-DF2 missed our pass mark (0.2 eV and 25%, with differences under 50% off and 85% right in sign). RPBE met it. Trends between faces are barely tested. No measured case had a halogen, a precursor or a large ligand, or was on Mo or a silicide.", "Against 9 binding energies of H, O and small molecules on Ru, Rh and Ir, derived from measurements, the mean absolute error was 0.33 eV (29% of the mean size) in rev-vdW-DF2, 0.49 (43%) in r²SCAN+rVV10, 0.33 (29%) in optB88-vdW and 0.29 (25%) in RPBE. In rev-vdW-DF2, all of them were too strong. RPBE's error is mostly that of NH₃ and two alkanes, which it binds too weakly or not at all. In rev-vdW-DF2, 7 differences between them of over 0.2 eV (0.61 on average) were 25% off, and 100% had the right sign. So rev-vdW-DF2 missed our pass mark (0.2 eV and 25%, with differences under 50% off and 85% right in sign). Trends between faces are barely tested. No measured case had a halogen, a precursor or a large ligand, or was on Mo or a compound."], "this_network": {"fragments": 60, "steps": {"with a saddle": 86, "with no saddle on their lowest proposed path": 1}, "layers": 13}, "how_steps_are_given": "Each functional's list is the reaction energy and the barrier (electronic, in eV), and log10 of the rate constant per second at 200, 300 and 400 °C. All are for the bare face, and count from reactants that lie apart, so crowding changes them. A rate is the constant times each reactant's coverage, and a landing's is for one site at its dose's pressure. The bonds and the prefactor are rev-vdW-DF2's, and the prefactor goes with the electronic barrier at 300 °C. The lists of fastest steps rank only scissions, chosen transfers and desorption, and not additions or most other reverse steps, which may be faster.", "cycle": {"simulation": "rev-vdW-DF2's at 250 °C", "outcome": "unlimited growth, with solid B favoured", "its last cycle's balance for each Rh atom, to two figures, without traces but with side reactions, which an endless supply of gas can make huge": "Rh(acac)(CO)2(g) → Rh(s) + 0.4 CH2CO(g) + 1.3 C2H2(g) + 3.6 CO(g) + 1.8 H2(g)", "route": "One closed route along that cycle's net flows, for one unit of Rh. Others run beside it, so its net reaction needn't be the balance. On balance this route takes up no B2H6.", "net": {"reaction": "Rh(acac)(CO)2(g) → Rh(s) + 3/2 C2H2(g) + 4 CO(g) + 2 H2(g)", "electronic energy, and free energy at 200, 300 and 400 °C with each gas at 1 bar, in eV": {"rev-vdW-DF2": [8.03, 2.73, 1.8, 0.86], "r²SCAN+rVV10": [8.67, 3.37, 2.44, 1.5], "optB88-vdW": [7.82, 2.52, 1.59, 0.65], "RPBE": [7.28, 1.98, 1.04, 0.11]}, "agreement": "The functionals agree on the sign at 300 °C, where they differ by up to 1.40 eV, or 82% of its mean size.", "by_other_methods": {"about": "Enthalpy at 298 K, partly from measurement. The gases and the solid's free atoms are in each method, in Gaussians, with rev-vdW-DF2's vibrations. The atoms condense by their elements' measured enthalpies of sublimation (CRC Handbook, 2000), and a compound forms from its elements in rev-vdW-DF2. It has no spin–orbit coupling, whose lowering of a heavy atom would put deposition further downhill. No rate or simulation uses it. Against the tabulated enthalpies of 12 reductions of gaseous halides and oxides by H₂, the mean absolute error was 0.46 eV (20% of the mean size) in ωB97M-V, 0.55 (23%) in ωB97M(2) and 0.35 (15%) in CCSD(T). So ωB97M-V missed our pass mark (0.5 eV and 15%). On the 26 reactions by which the slabs' methods were checked, the mean absolute error was 0.72 eV (21% of the mean size) in ωB97M-V, 0.85 (25%) in ωB97M(2) and 0.32 (9.4%) in CCSD(T). On the 3 that burn ligands, the mean absolute error was 1.68 eV (2.7% of the mean size) in ωB97M-V, 1.68 (2.7%) in ωB97M(2) and 0.32 (2.1%) in CCSD(T) (on the 1 that gave a value). No scored case had Rh or Ir.", "enthalpy_at_25_°C_eV": {"CCSD(T)": 5.59, "ωB97M-V": 5.53, "ωB97M(2)": 6.01}}}, "doses": [{"dose": "Rh(acac)(CO)2", "sum": "Rh(acac)(CO)2(g) → Rh(s) + 3/2 C2H2(g) + 4 CO(g) + 2 H2(g)", "steps": [{"step": "Rh(acac)(CO)2(g) → Rh(acac)(CO)2*", "rev-vdW-DF2": [-3.27, 0.0, 3.7, 3.7, 3.6], "r²SCAN+rVV10": [-3.95, 0.0, 3.7, 3.7, 3.6], "optB88-vdW": [-3.27, 0.0, 3.7, 3.7, 3.6], "RPBE": [-0.67, 0.0, 3.7, 3.1, 2.4]}, {"step": "Rh(acac)(CO)2* → Rh(CH3C(O)CHC(CH2)O)(CO)2* + H*", "rev-vdW-DF2": [-0.44, 0.35, 10.5, 10.9, 11.2], "r²SCAN+rVV10": [-0.55, 0.33, 10.7, 11.1, 11.4], "optB88-vdW": [-0.37, 0.43, 9.6, 10.2, 10.6], "RPBE": [-0.31, 0.42, 9.7, 10.3, 10.7], "bonds_at_the_saddle": "C–H 1.41 Å", "log10_prefactor": 14.0}, {"step": "Rh(CH3C(O)CHC(CH2)O)(CO)2* → Rh(CO)2* + CH3C(O)CHC(CH2)O*", "note": "Its top is the highest of several saddles.", "rev-vdW-DF2": [0.36, 1.0, 3.4, 5.2, 6.5], "r²SCAN+rVV10": [0.27, 1.09, 2.4, 4.4, 5.8], "optB88-vdW": [0.47, 1.01, 3.3, 5.2, 6.5], "RPBE": [0.46, 0.9, 4.5, 6.1, 7.3], "bonds_at_the_saddle": "Rh–O 2.11 Å", "log10_prefactor": 14.0}, {"step": "CH3C(O)CHC(CH2)O* → CH2C(O)CHC(CH2)O* + H*", "rev-vdW-DF2": [-0.4, 0.26, 10.7, 10.9, 11.1], "r²SCAN+rVV10": [-0.52, 0.2, 11.3, 11.4, 11.6], "optB88-vdW": [-0.29, 0.39, 9.3, 9.8, 10.2], "RPBE": [-0.12, 0.52, 7.9, 8.7, 9.2], "bonds_at_the_saddle": "C–H 1.44 Å", "log10_prefactor": 13.2}, {"step": "CH2C(O)CHC(CH2)O* → CH2C(O)CHC(CH)O* + H*", "rev-vdW-DF2": [0.54, 1.13, 3.2, 5.1, 6.4], "r²SCAN+rVV10": [0.63, 1.24, 2.0, 4.1, 5.5], "optB88-vdW": [0.62, 1.2, 2.4, 4.4, 5.8], "RPBE": [0.38, 0.99, 4.7, 6.3, 7.4], "bonds_at_the_saddle": "C–H 1.58 Å", "log10_prefactor": 15.0}, {"step": "CH2C(O)CHC(CH)O* → CH2C(O)CHCO* + CH*", "rev-vdW-DF2": [-0.68, 0.52, 7.8, 8.7, 9.4], "r²SCAN+rVV10": [-0.86, 0.52, 7.8, 8.7, 9.4], "optB88-vdW": [-0.59, 0.6, 7.0, 8.1, 8.8], "RPBE": [-0.45, 0.65, 6.4, 7.6, 8.4], "bonds_at_the_saddle": "C–C 1.82 Å", "log10_prefactor": 13.3}, {"step": "CH2C(O)CHCO* → CH2C(CH)O* + CO*", "rev-vdW-DF2": [-0.26, 0.82, 5.4, 6.9, 7.9], "r²SCAN+rVV10": [-0.28, 0.91, 4.4, 6.1, 7.3], "optB88-vdW": [-0.23, 0.81, 5.5, 7.0, 8.0], "RPBE": [-0.44, 0.6, 7.7, 8.8, 9.6], "bonds_at_the_saddle": "C–C 1.83 Å", "log10_prefactor": 14.1}, {"step": "CH2C(CH)O* → CH2C(C)O* + H*", "rev-vdW-DF2": [-0.1, 0.45, 10.3, 10.9, 11.4], "r²SCAN+rVV10": [-0.17, 0.56, 9.1, 10.0, 10.6], "optB88-vdW": [-0.02, 0.47, 10.1, 10.8, 11.3], "RPBE": [-0.04, 0.23, 12.6, 12.9, 13.1], "bonds_at_the_saddle": "C–H 1.55 Å", "log10_prefactor": 14.9}, {"step": "Rh(CO)2* → Rh(CO)* + CO*", "rev-vdW-DF2": [0.16, 0.29, 10.0, 10.6, 11.0], "r²SCAN+rVV10": [0.25, 0.35, 9.4, 10.1, 10.5], "optB88-vdW": [0.13, 0.24, 10.6, 11.0, 11.4], "RPBE": [0.0, 0.12, 11.8, 12.0, 12.2], "bonds_at_the_saddle": "Rh–O 3.14 Å", "log10_prefactor": 13.1}, {"step": "CH2C(C)O* → CH2CO* + C*", "rev-vdW-DF2": [-0.29, 0.55, 8.4, 9.3, 10.0], "r²SCAN+rVV10": [-0.39, 0.65, 7.3, 8.5, 9.3], "optB88-vdW": [-0.27, 0.54, 8.5, 9.4, 10.1], "RPBE": [-0.27, 0.39, 10.1, 10.8, 11.2], "bonds_at_the_saddle": "C–C 1.99 Å", "log10_prefactor": 14.2}, {"step": "CH2CO* → CHCO* + H*", "rev-vdW-DF2": [-0.17, 0.5, 9.6, 10.3, 10.8], "r²SCAN+rVV10": [-0.14, 0.56, 8.9, 9.7, 10.3], "optB88-vdW": [-0.12, 0.55, 9.0, 9.8, 10.4], "RPBE": [-0.26, 0.4, 10.6, 11.2, 11.6], "bonds_at_the_saddle": "C–H 1.54 Å", "log10_prefactor": 14.7}, {"step": "CHCO* → CO* + CH*", "rev-vdW-DF2": [-1.19, 0.24, 11.0, 11.4, 11.7], "r²SCAN+rVV10": [-1.33, 0.2, 11.4, 11.8, 12.0], "optB88-vdW": [-1.13, 0.32, 10.1, 10.7, 11.0], "RPBE": [-1.11, 0.31, 10.2, 10.8, 11.1], "bonds_at_the_saddle": "C–C 1.59 Å", "log10_prefactor": 13.5}, {"step": "Rh(CO)* → Rh* + CO*", "rev-vdW-DF2": [0.14, 0.35, 9.2, 9.9, 10.3], "r²SCAN+rVV10": [0.17, 0.31, 9.6, 10.2, 10.6], "optB88-vdW": [0.18, 0.34, 9.3, 9.9, 10.4], "RPBE": [0.25, 0.42, 8.5, 9.3, 9.8], "bonds_at_the_saddle": "Rh–C 2.54 Å", "log10_prefactor": 12.9}, {"step": "CO* → CO(g)", "times": "4", "rev-vdW-DF2": [2.1, 2.1, -5.7, -1.9, 0.7], "r²SCAN+rVV10": [2.3, 2.3, -7.8, -3.7, -0.8], "optB88-vdW": [2.0, 2.0, -4.6, -1.0, 1.5], "RPBE": [1.58, 1.58, -0.2, 2.7, 4.6], "log10_prefactor": 16.6}, {"step": "C* + H* → CH*", "rev-vdW-DF2": [-0.28, 0.74, 5.5, 6.9, 7.8], "r²SCAN+rVV10": [-0.17, 0.82, 4.7, 6.2, 7.3], "optB88-vdW": [-0.35, 0.74, 5.5, 6.9, 7.9], "RPBE": [-0.37, 0.73, 5.6, 7.0, 8.0], "bonds_at_the_saddle": "C–H 1.61 Å", "log10_prefactor": 13.4}, {"step": "2 CH* → C2H2*", "times": "3/2", "rev-vdW-DF2": [0.46, 1.14, 0.6, 2.8, 4.3], "r²SCAN+rVV10": [0.57, 1.21, -0.1, 2.1, 3.7], "optB88-vdW": [0.4, 1.13, 0.7, 2.9, 4.4], "RPBE": [0.4, 1.13, 0.8, 2.9, 4.4], "bonds_at_the_saddle": "C–C 2.31 Å", "log10_prefactor": 12.8}, {"step": "C2H2* → C2H2(g)", "times": "3/2", "rev-vdW-DF2": [2.86, 2.86, -13.0, -7.8, -4.2], "r²SCAN+rVV10": [3.15, 3.15, -16.1, -10.4, -6.4], "optB88-vdW": [2.71, 2.71, -11.5, -6.6, -3.1], "RPBE": [2.1, 2.1, -5.0, -1.2, 1.5], "log10_prefactor": 17.3}, {"step": "2 H* → H2*, with no saddle by assumption", "times": "2", "note": "Many starts of H2* fell apart as they relaxed on the learned potential PET-MAD, so the simulation lets it split and rejoin with no saddle, beside any path that has one. DFT didn't test that.", "reaction_energy_eV": {"rev-vdW-DF2": 0.57, "r²SCAN+rVV10": 0.62, "optB88-vdW": 0.53, "RPBE": 0.53}}, {"step": "H2* → H2(g)", "times": "2", "rev-vdW-DF2": [0.47, 0.47, 9.4, 10.2, 10.7], "r²SCAN+rVV10": [0.65, 0.65, 7.4, 8.6, 9.3], "optB88-vdW": [0.39, 0.39, 10.3, 10.9, 11.3], "RPBE": [0.22, 0.22, 12.0, 12.3, 12.6], "log10_prefactor": 14.3}, {"step": "Rh* → Rh(s)", "reaction_energy_eV": {"rev-vdW-DF2": -1.55, "r²SCAN+rVV10": -1.62, "optB88-vdW": -1.47, "RPBE": -1.36}}]}]}, "competing_reactions": {"fastest_steps_of_each_reactant_and_ligand": {"Rh(acac)(CO)2*": [{"step": "Rh(acac)(CO)2* → Rh(acac)(CO)* + CO*", "rev-vdW-DF2": [-0.12, 0.24, 10.6, 11.0, 11.3], "r²SCAN+rVV10": [-0.1, 0.23, 10.6, 11.1, 11.4], "optB88-vdW": [-0.08, 0.25, 10.5, 10.9, 11.3], "RPBE": [-0.17, 0.24, 10.6, 11.0, 11.3], "bonds_at_the_saddle": "Rh–C 2.66 Å", "log10_prefactor": 13.1}, {"step": "Rh(acac)(CO)2* → Rh(CH3C(O)CHC(CH2)O)(CO)2* + H*", "values": "as above"}, {"step": "Rh(acac)(CO)2* → Rh(CO)2* + acac*", "note": "Its top is the highest of several saddles.", "rev-vdW-DF2": [0.21, 0.96, 3.4, 5.1, 6.4], "r²SCAN+rVV10": [0.13, 0.95, 3.4, 5.2, 6.4], "optB88-vdW": [0.35, 0.98, 3.1, 4.9, 6.2], "RPBE": [0.41, 0.9, 4.0, 5.6, 6.8], "bonds_at_the_saddle": "Rh–O 2.63 Å", "log10_prefactor": 13.6}, {"step": "Rh(acac)(CO)2* → Rh(acac)(CO)2(g)", "rev-vdW-DF2": [3.27, 3.27, -15.3, -9.2, -5.0], "r²SCAN+rVV10": [3.95, 3.95, -22.5, -15.2, -10.1], "optB88-vdW": [3.27, 3.27, -15.3, -9.3, -5.0], "RPBE": [0.67, 0.67, 12.4, 13.1, 13.1], "log10_prefactor": 19.5}], "BH3*": [{"step": "BH3* → BH2* + H*", "rev-vdW-DF2": [-0.12, 0.1, 13.0, 13.1, 13.1], "r²SCAN+rVV10": [-0.12, 0.12, 12.8, 13.0, 13.1], "optB88-vdW": [-0.13, 0.07, 13.0, 13.1, 13.1], "RPBE": [-0.17, 0.03, 13.0, 13.1, 13.1], "bonds_at_the_saddle": "B–H 1.95 Å", "log10_prefactor": 13.9}, {"step": "BH3* → BH3(g)", "rev-vdW-DF2": [2.69, 2.69, -12.1, -7.1, -3.6], "r²SCAN+rVV10": [3.05, 3.05, -15.9, -10.3, -6.3], "optB88-vdW": [2.44, 2.44, -9.5, -4.9, -1.8], "RPBE": [2.04, 2.04, -5.2, -1.4, 1.3], "log10_prefactor": 16.6}], "acac*": [{"step": "acac* → CH3C(O)CHC(CH2)O* + H*", "rev-vdW-DF2": [-0.29, 0.39, 10.5, 11.1, 11.4], "r²SCAN+rVV10": [-0.41, 0.32, 11.2, 11.6, 11.9], "optB88-vdW": [-0.25, 0.46, 9.8, 10.4, 10.9], "RPBE": [-0.26, 0.43, 10.1, 10.7, 11.2], "bonds_at_the_saddle": "C–H 1.42 Å", "log10_prefactor": 14.5}], "CO*": [{"step": "CO* → CO(g)", "values": "as above"}, {"step": "CO* → C* + O*", "rev-vdW-DF2": [0.96, 2.8, -16.9, -11.8, -8.2], "r²SCAN+rVV10": [0.79, 2.83, -17.2, -12.1, -8.4], "optB88-vdW": [1.0, 2.84, -17.4, -12.2, -8.5], "RPBE": [1.24, 3.04, -19.5, -13.9, -10.0], "bonds_at_the_saddle": "C–O 1.86 Å", "log10_prefactor": 12.8}]}, "the_precursor_alone": {"about": "One dose and purge of the precursor on the clean face at 400 °C, in rev-vdW-DF2's simulation.", "gases_given_off_less_taken_up_per_nm2": {"CO(g)": 180, "H2(g)": 93, "C2H2(g)": 57, "Rh(acac)(CO)2(g)": -51, "CH2CO(g)": 30}, "left_on_each_nm2": {"C2*": 4.8, "C*": 1.1, "CHC*": 0.07}, "one_of_its_routes": "Rh(acac)(CO)2(g) → Rh(s) + CH2CO(g) + C2H2(g) + 3 CO(g) + 3/2 H2(g)", "steps": [{"step": "Rh(acac)(CO)2(g) → Rh(acac)(CO)2*", "values": "as above"}, {"step": "Rh(acac)(CO)2* → Rh(CH3C(O)CHC(CH2)O)(CO)2* + H*", "values": "as above"}, {"step": "Rh(CH3C(O)CHC(CH2)O)(CO)2* → Rh(CO)2* + CH3C(O)CHC(CH2)O*", "values": "as above"}, {"step": "CH3C(O)CHC(CH2)O* → CH2C(O)CHC(CH2)O* + H*", "values": "as above"}, {"step": "CH2C(O)CHC(CH2)O* → CH2C(O)CHC(CH)O* + H*", "values": "as above"}, {"step": "CH2C(O)CHC(CH)O* → CH2C(O)CHCO* + CH*", "values": "as above"}, {"step": "CH2C(O)CHCO* → CH2C(CH)O* + CO*", "values": "as above"}, {"step": "CH2C(CH)O* → CH2C(C)O* + H*", "values": "as above"}, {"step": "Rh(CO)2* → Rh(CO)* + CO*", "values": "as above"}, {"step": "CH2C(C)O* → CH2CO* + C*", "values": "as above"}, {"step": "CH2CO* → CH2CO(g)", "rev-vdW-DF2": [1.78, 1.78, -0.5, 2.7, 4.9], "r²SCAN+rVV10": [2.08, 2.08, -3.7, 0.0, 2.6], "optB88-vdW": [1.71, 1.71, 0.2, 3.3, 5.4], "RPBE": [0.81, 0.81, 9.8, 11.2, 12.1], "log10_prefactor": 18.3}, {"step": "Rh(CO)* → Rh* + CO*", "values": "as above"}, {"step": "CO* → CO(g)", "times": "3", "values": "as above"}, {"step": "C* + H* → CH*", "values": "as above"}, {"step": "2 CH* → C2H2*", "values": "as above"}, {"step": "C2H2* → C2H2(g)", "values": "as above"}, {"step": "2 H* → H2*", "times": "3/2", "rev-vdW-DF2": [0.57, 0.59, 7.6, 8.9, 9.8], "r²SCAN+rVV10": [0.62, 0.63, 7.1, 8.5, 9.4], "optB88-vdW": [0.53, 0.57, 8.1, 9.3, 10.1], "RPBE": [0.53, 0.55, 8.1, 9.3, 10.1], "bonds_at_the_saddle": "H–H 1.17 Å", "log10_prefactor": 14.1}, {"step": "H2* → H2(g)", "times": "3/2", "values": "as above"}, {"step": "Rh* → Rh(s)", "values": "as above"}]}, "by_thermodynamics": {"about": "Each reactant's most favourable overall reaction by itself or with the film, whatever its rate, among the calculated solids and this network's gases, by rev-vdW-DF2's free energy at 300 °C.", "Rh(acac)(CO)2": {"reaction": "Rh(acac)(CO)2(g) → Rh(s) + 13/4 C(s) + 2 CO2(g) + 7/4 CH4(g)", "electronic energy, and free energy at 200, 300 and 400 °C with each gas at 1 bar, in eV": {"rev-vdW-DF2": [-2.56, -4.16, -4.47, -4.76], "r²SCAN+rVV10": [-2.56, -4.16, -4.46, -4.75], "optB88-vdW": [-2.48, -4.07, -4.38, -4.67], "RPBE": [-2.2, -3.8, -4.1, -4.4]}, "agreement": "The functionals agree on the sign at 300 °C, where they differ by up to 0.37 eV, or 9% of its mean size."}, "B2H6": {"reaction": "14/3 Rh(s) + B2H6(g) → 2/3 Rh7B3(s) + 3 H2(g)", "electronic energy, and free energy at 200, 300 and 400 °C with each gas at 1 bar, in eV": {"rev-vdW-DF2": [-1.69, -3.19, -3.42, -3.66], "r²SCAN+rVV10": [-1.69, -3.18, -3.42, -3.66], "optB88-vdW": [-1.39, -2.88, -3.12, -3.36], "RPBE": [-1.43, -2.92, -3.15, -3.4]}, "agreement": "The functionals agree on the sign at 300 °C, where they differ by up to 0.30 eV, or 9% of its mean size."}}, "decomposition_in_the_gas": {"method": "Single points in Gaussian bases in our DFT code, on PBE0-D3(BJ) structures, for the single steps that a search with the learned potential OrbMol-v2 found likeliest. Saddles have transition-state theory's rates, and bonds that break without one a ceiling, from rejoining at every collision. The rates are for 10 Pa of the vapour in 100 Pa of N2, and are forward ones alone, so less is lost where the products rejoin. Surfaces, chains and routes of several steps aren't counted, and can be far faster. Against 5 measured rates of silanes' and aluminium alkyls' eliminations at high pressure, the rates were off by a mean factor of 18.1 in ωB97M-V, 19.8 in PBE0-D3(BJ) and 86.0 in r²SCAN-D4. As free-energy barriers, in ωB97M-V, 8 differences between them of over 0.2 eV (0.68 on average) were 29% off, and 100% had the right sign. So ωB97M-V missed our pass mark (tenfold, with differences under 50% off and 85% right in sign). No transition metal's rate was checked, nor the slowing at low pressure. These rates aren't in the simulation.", "Rh(acac)(CO)2": {"no_result": "It isn't given here."}, "B2H6": {"fastest_at_400_°C": "BH3 → BH + H2", "doubts": ["These are the rates of the route through single BH3 alone, and neither the vapour's rate nor a ceiling on it: at 300 °C it's mostly oligomers, which may decompose far faster by themselves.", "The splitting of B2H6 isn't counted as decomposition. In ωB97M-V, under 0.1% of the formula units in 10 Pa are single BH3 at 100 °C, and 12.3% at 400 °C. The total lacks their reactions with each other, and the oligomers' own channels."], "log10 of the calculated channels' forward rate per second at 200, 300 and 400 °C": {"ωB97M-V": [-31.9, -23.5, -17.6], "PBE0-D3(BJ)": [-34.6, -25.7, -19.4], "r²SCAN-D4": [-33.9, -25.1, -19.0], "ωB97M(2)": [-32.9, -24.3, -18.2], "CCSD(T)": [-30.6, -22.4, -16.6]}}}}, "simulated_growth": {"about": "Simulated every 25 °C. Growth is the metal's atoms a nm² in the last cycle, and counts from 0.15. It's unlimited, as in chemical vapour deposition, if it's over 30 or if a dose of the precursor by itself still deposits over a quarter as much after 200 to 1,900 s of it, on the shared steps, which lack any traps or routes that this cycle's add. That deposit may then still be changing, by tenfold or more. What one reactant deposits otherwise is named at about that share, and etching is a net loss of the metal. Such rates assume an endless supply of gas. Self-limited growth needn't be saturated, since the cycle may clear the residues that stop a reactant by itself. A window is where growth is self-limited, the metal's share of the deposit is within 9 at.% of the film's, the precursor doesn't go on depositing with its residues, and no foreign solid is named. One is named only if it's favoured at the end of every dose (in unlimited growth, of the precursor's), among the elements and the incomplete set of compounds, nearly all binary, that were calculated. The face also has to hold over one atom a nm² of each of its foreign elements, even if only in whole ligands, so a solid may be favoured within a window too. Of several, the one that gains most for each of its atoms is named, though another may be more stable. All four functionals put every checked deposition from a halide, a carbonyl or RuO4 too far uphill, by about half of its enthalpy's mean size, so a lack of growth, or etching, may be false even where they agree.", "doubt": "The precursor's carbon has no sink in the model's main runs, so any that stays shuts the face, and limits the growth by assumption. A lack of deposition by the precursor alone, or a window's upper end, is therefore no sign that it's stable. In the other limit, if its carbon can also become graphite with no barrier, which may be too easy, the precursor alone first goes on depositing at 150 °C in rev-vdW-DF2. Only bare C atoms and chains become graphite, so any other fragments can jam the face, and delay that by over 100 K. Near or below the simulated amounts of B* and CHC*, DFT's layers rebuild the face or react, so their saturation is unsure, and a real face may go on reacting.", "rev-vdW-DF2": {"outcomes": {"50 to 100 °C": "no growth of Rh, with solid B13C2 favoured", "125 to 225 °C": "no growth of Rh, with solid B favoured", "250 to 650 °C": "unlimited growth, with solid B favoured"}, "°C": [100, 150, 200, 250, 300, 350, 400], "Rh in a cycle": [0.013, 0, 0.034, 0.32, 1.5, 11, 46], "Rh from the precursor alone, with no sink for its carbon": [0.0079, 0, 0.009, 0.26, 1.7, 11, 47], "Rh from the precursor alone, if its residues can form solids, and its carbon graphite, with no barrier": [0.013, 1.1, 26, 460, 4900, 30000, 100000], "C left in broken ligands by its first dose": [5.2, 6.8, 14, 12, 11, 11, 11], "at_225_°C_where_the_cycles_give_no_growth": {"left_on_each_nm2": {"B*": 25, "CHC*": 4.4, "CH*": 1.1, "C2*": 0.83}, "most_limiting_step": "C2H2* → C2H2(g), in the dose and purge of B2H6. Its barrier on the bare face is 2.86 eV. Made ten times faster both ways, it raises the growth a few cycles later from 0.14 to 0.65, the most of 16 tried that pile up no residue. Over the last 20 of 200 more cycles the mean growth is 0.65 with that haste, and 0.14 without."}}, "r²SCAN+rVV10": {"outcomes": {"50 to 125 °C": "no growth of Rh, with solid B13C2 favoured", "150 to 250 °C": "no growth of Rh, with solid B favoured", "275 to 450 °C": "unlimited growth, with solid B favoured", "475 °C": "unlimited growth, with solid B13C2 favoured", "500 to 525 °C": "unlimited growth, with solid B favoured", "550 °C": "unlimited growth, with solid B13C2 favoured", "575 to 650 °C": "unlimited growth, with solid B favoured"}, "°C": [100, 150, 200, 250, 300, 350, 400], "Rh in a cycle": [0, 0, 0, 0.087, 0.42, 2.1, 14], "Rh from the precursor alone, with no sink for its carbon": [0, 0.029, 0, 0.042, 0.4, 2.4, 14], "Rh from the precursor alone, if its residues can form solids, and its carbon graphite, with no barrier": [0.0082, 0.077, 3.3, 69, 860, 7000, 40000], "C left in broken ligands by its first dose": [8.6, 6.2, 9.4, 14, 12, 12, 12], "at_250_°C_where_the_cycles_give_no_growth": {"left_on_each_nm2": {"B*": 25, "CHC*": 4.5, "C2*": 1.1, "CH*": 0.87}, "most_limiting_step": "C2H2* → C2H2(g), in the dose and purge of B2H6. Its barrier on the bare face is 3.15 eV. Made ten times faster both ways, it raises the growth a few cycles later from 0.087 to 0.46, the most of 16 tried that pile up no residue. Over the last 20 of 200 more cycles the mean growth is 0.46 with that haste, and 0.087 without."}}, "optB88-vdW": {"outcomes": {"50 to 75 °C": "no growth of Rh, with solid B13C2 favoured", "100 to 175 °C": "no growth of Rh, with solid B favoured", "200 °C": "unlimited growth, with solid B favoured", "225 to 650 °C": "unlimited growth, with solid B13C2 favoured"}, "°C": [100, 150, 200, 250, 300, 350, 400], "Rh in a cycle": [0.014, 0.0061, 0.33, 2.7, 22, 140, 510], "Rh from the precursor alone, with no sink for its carbon": [0.021, 0, 0.16, 2.5, 22, 140, 510], "Rh from the precursor alone, if its residues can form solids, and its carbon graphite, with no barrier": [0.02, 2.9, 15, 160, 2500, 26000, 120000], "still_changing_in_the_last_cycle": "100 °C", "earlier_cycles_that_did_grow_where_the_last_doesn't,_if_ten_or_more": {"125 °C": 11}, "C left in broken ligands by its first dose": [9.2, 9.7, 15, 12, 11, 10, 10], "at_175_°C_where_the_cycles_give_no_growth": {"left_on_each_nm2": {"B*": 25, "CH3C*": 5.4, "CHC*": 1.3, "CH*": 0.59}, "most_limiting_step": "C2H2* → C2H2(g), in the dose and purge of B2H6. Its barrier on the bare face is 2.71 eV. Made ten times faster both ways, it raises the growth a few cycles later from 0.058 to 0.18, the most of 16 tried that pile up no residue. Over the last 20 of 200 more cycles the mean growth is 0.18 with that haste, and 0.058 without."}}, "RPBE": {"outcomes": {"50 to 75 °C": "no growth of Rh, with solid B13C2 favoured", "100 to 650 °C": "no growth of Rh, with solid B favoured"}, "°C": [100, 150, 200, 250, 300, 350, 400], "Rh in a cycle": [0, 0, 0, 0, 0, 0, 0], "Rh from the precursor alone, with no sink for its carbon": [0.0064, 0, 0, 0, 0, 0, 0], "Rh from the precursor alone, if its residues can form solids, and its carbon graphite, with no barrier": [0.021, 0.55, 3.9, 23, 150, 210, 120], "C left in broken ligands by its first dose": [1.8, 1.8, 2.5, 3.0, 2.8, 2.6, 2.5], "at_400_°C_where_the_cycles_give_no_growth": {"left_on_each_nm2": {"B*": 25, "C*": 3.9, "C2*": 0.12}, "most_limiting_step": "The face is still slowly filling with C, of which the doses remove less than they bring."}}, "rev-vdW-DF2, if every adsorbate crowds every other": {"50 °C": "no growth of Rh, with solid C favoured", "75 to 300 °C": "no growth of Rh, with solid RhB favoured", "325 °C": "no growth of Rh, with solid B favoured", "350 to 600 °C": "no growth of Rh, with solid RhB favoured", "625 to 650 °C": "no growth of Rh, with solid B favoured"}}, "one_simulated_cycle": {"about": "Cycle 24 of rev-vdW-DF2's simulation at 250 °C, on each nm². Only the largest amounts are given.", "doses": [{"dose": "Rh(acac)(CO)2", "gases_given_off_less_taken_up": {"CO(g)": 1.1, "Rh(acac)(CO)2(g)": -0.32, "C2H2(g)": 0.28, "H2(g)": 0.27, "CH2CO(g)": 0.13, "BH3(g)": 0.038}, "left_after_its_purge": {"B*": 25, "CHC*": 4.0, "C2*": 1.3, "CH*": 1.0, "CH3C*": 0.11, "C*": 0.066}}, {"dose": "B2H6", "gases_given_off_less_taken_up": {"H2(g)": 0.3, "C2H2(g)": 0.13, "BH3(g)": -0.038}, "left_after_its_purge": {"B*": 25, "CHC*": 3.5, "C2*": 1.7, "CH*": 1.0, "C*": 0.12}}]}, "simulated_window_up_to_400_°C": {"rev-vdW-DF2": "none", "r²SCAN+rVV10": "none", "optB88-vdW": "none", "RPBE": "none", "agreement": "No functional has one.", "rev-vdW-DF2, if every adsorbate crowds every other": "none"}}